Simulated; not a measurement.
{"step": "Mo(N(CH3)2)4* → Mo(N(CH3)2)3* + N(CH3)2*", "covered_by": "Si*, 9 in the cell, or 5.4 a nm²", "face": "Mo(321)", "about": "Part of a network of reactions for the thermal atomic layer deposition of Mo on itself. The slab was cut from the crystal at rev-vdW-DF2's lattice (a = 3.149 Å), and is 8.2 Å thick, with its lowest 45% of atoms held. It has narrow (110) terraces, between close-packed steps. In rev-vdW-DF2's tests of this slab with Cl, CO and an adatom, a finer k-mesh than the energies' moved an energy of adsorption by up to 0.02 eV (0.9%), a wider cell (where the site was the same) by 0.010 eV (0.5%), and more held layers by 0.007 eV (0.4%), where the percentages are of those energies' mean size.", "method": "Plane-wave PAW DFT in our DFT code. rev-vdW-DF2 made the structures and vibrations, from starts that learned potentials proposed, and r²SCAN+rVV10, optB88-vdW and RPBE are single points on those structures. optB88-vdW is close kin to rev-vdW-DF2, so their agreement shows little. RPBE has no dispersion, so it binds large fragments too weakly, to the slab and to each other. A star marks what is adsorbed. Energies are electronic, with no zero-point energy unless they say so. PET-MAD ran with D3 dispersion. The slab is Mo99, with its lowest 45 atoms held, in a cell of 1.67 nm² by 30 Å, with a dipole correction. Its k-mesh is 2×2 shifted for structures and 2×2 shifted for energies, which are extrapolated from a Gaussian smearing of 0.2 eV. Each energy had a search for lower electronic states. rev-vdW-DF2's also tested for a magnet, and the other methods have spin only where it found one. In a bond or a structure the slab's atoms are marked (s) and the layer's (l), and z is from the slab's highest atom under the layer alone. Atoms count as bonded within 1.22 times the sum of their covalent radii plus 0.1 Å, and hollows of different stacking aren't told apart. Wavenumbers are with the slab held still, so by the reduced mass the stretch of a bond to one of its atoms is too low, by up to about half where that atom is much the lighter. The layer is held still too, so the stretch of a heavy atom's bond to one of its light atoms can be several times too low. The layer serves as the surface. Its atoms stay near their places in the lowest arrangement found in which all touch the slab, and none of the slab's moves by over about 1.8 Å. Each energy is taken against that layer alone. Whatever the equation names is added to the whole layer. Whether such a layer would form, or last at a process's temperature, isn't tested here. Each reactant and product is at its lowest found, in a cell of its own with the whole layer. But Mo(N(CH3)2)4* was sought by landing the free molecule, so a lower form may lie behind a barrier. A path may pass through such a form, and the values still count from the given one.", "the_layer_alone_in_rev-vdW-DF2": {"copies_by_their_bonds": {"Si to 6 Mo": 9}, "contacts_of_bonding_length_between_copies": {"Si–Si": 9}}, "search": "The learned potential PET-MAD began 36 scans and 80 guesses with the bonds half made, and refined the lowest. DFT tried 4 of its lowest paths, and a lower one may exist. Moves between sites are taken to be faster than the step.", "known_errors": ["Against 15 barriers of small molecules on Ru, Rh, Ir and NiAl, derived from measurements (three are those of functionals that match molecular beams, one of them RPBE), the mean absolute error was 0.41 eV (46% of the mean size) in rev-vdW-DF2, 0.50 (55%) in r²SCAN+rVV10, 0.35 (39%) in optB88-vdW and 0.16 (18%) in RPBE. On average rev-vdW-DF2 put the 7 from the gas 0.56 eV (77%) too low, the 5 splittings on the surface 0.29 eV (31%) too low and the 3 recombinations 0.28 eV (22%) too high. In rev-vdW-DF2, 29 differences between them of over 0.2 eV (0.87 on average) were 58% off, and 86% had the right sign. So rev-vdW-DF2 missed our pass mark (0.2 eV and 25%, with differences under 50% off and 85% right in sign). RPBE met it. Trends between faces are barely tested. No measured case had a halogen, a precursor or a large ligand, or was on Mo or a silicide.", "In all 26 whole reactions that were checked against tabulated enthalpies (of metal halides, carbonyls and RuO₄), all four methods put the way from the gaseous precursor to the film too far uphill, by a mean 1.6 to 1.9 eV a molecule (47% to 57% of the mean size). Their spread doesn't show this error, and how it's shared among the steps is unknown.", "That check is of clean faces. Among spectators only two values were checked, water's binding among O on Ru and CO's barrier to burning among O on Rh (with 0.44 of a layer, against the measured 0.5), and the mean absolute error was 0.18 eV (20% of the mean size) in rev-vdW-DF2, 0.33 (37%) in r²SCAN+rVV10, 0.18 (21%) in optB88-vdW and 0.27 (30%) in RPBE. These are too few for a pass.", "A lower arrangement may exist. A fragment that is no step's reactant has seldom had such a start.", "Of 161 random states and tops on covered faces, a search twice as long from another seed found one lower by over 0.1 eV for 29 (18%), by 1.12 eV at most, and only a higher one for 25. It found one for 1 of the 2 that had none.", "In 14 random cases with no spin in the narrower cells, VASP's r²SCAN+rVV10 gave the saddles' heights over their two ends within 0.008 eV of this program's on average (1.0% of their mean size), and 0.04 eV at worst."], "outcome": "On the lowest proposed path DFT couldn't converge this step's saddle, so the barrier is only an estimate, which may be too high or too low. The top is no stationary point: DFT relaxed it with its reacting coordinates held where PET-MAD's path was highest, and with springs on any other bond within the adsorbate that was about to part. Its distances from the slab were held too, as a first relaxation slid away from that point or was otherwise unsound. ", "in_rev-vdW-DF2": {"apart": {"Mo(N(CH3)2)4*": "no bond to the slab"}, "at_the_top": {"bonds_to_the_slab_Å": "none, and the nearest contact is 2.47 Å", "own_bonds_Å": {"Mo1–N6": 1.94, "C2–N6": 1.45, "N6–C7": 1.45, "Mo1–N15": 2.09, "C11–N15": 1.47, "N15–C16": 1.47, "Mo1–N24": 1.93, "C20–N24": 1.46, "N24–C25": 1.45, "Mo1–N33": 1.94, "C29–N33": 1.45, "N33–C34": 1.45}, "bader_charge_e": 0.29, "bader_charges_e": {"Mo1": 1.88, "C2": 0.34, "N6": -1.09, "C7": 0.3, "C11": 0.27, "N15": -1.09, "C16": 0.3, "C20": 0.3, "N24": -1.06, "C25": 0.34, "C29": 0.33, "N33": -1.05, "C34": 0.34}, "work_function_eV": {"the_layer_alone": 4.75, "with_it": 3.08}, "moment_of_the_cell_μB": 1.48, "wavenumbers_cm-1": "54i 17 35 43 50 62 69 72 82 92 100 103 108 121 124 150 160 173 174 188 196 208 215 216 231 255 266 275 282 291 302 314 322 328 345 479 546 553 558 878 920 927 936 1007 1020 1028 1031 1036 1041 1047 1052 1080 1085 1091 1098 1101 1132 1145 1150 1181 1224 1229 1232 1358 1376 1380 1381 1386 1387 1391 1396 1401 1404 1405 1409 1415 1418 1419 1424 1428 1429 1432 1434 1438 1439 1451 1455 2714 2772 2851 2856 2861 2866 2873 2875 2876 2884 2895 2905 2907 2913 2921 2930 2960 2971 2994 2999 3014 3018 3039 3041"}}, "notes": ["On the clean face's lowest proposed path DFT found no saddle, as it only falls towards the products, so there is no top to compare.", "Mo(N(CH3)2)4* is bound differently on the clean face (Mo to 4 Mo; N to 1 Mo (×3); C to 1 Mo (×2)), so the two faces' values are of unlike states.", "Mo(N(CH3)2)4* is taken as it lands from the gas, with no full bond from its Mo to the slab. A form with one may be much lower, and may be the one in which it lands on another face.", "In RPBE the reactant lies above the free molecule at this structure, so barriers and rates from that state mean little there."], "doubts": ["Some of these results are doubtful; see the notes after them."], "notes_on_the_results": {"doubts": ["In rev-vdW-DF2 1 of 4 starts of Mo(N(CH3)2)4* on the clean face didn't stay as they were. The lowest of those became Mo(N(CH3)2)2* + 2 N(CH3)2*, 1.67 eV below the given state, which may be short-lived."]}, "run_times": ["a search for a fragment's layers with the learned potential PET-MAD (139 atoms): 3,934 s on 16 vCPUs (Intel Xeon).", "anneals by molecular dynamics, and relaxations with a learned potential, and not DFT (108 atoms): 83 s on one shared H100.", "relaxations with a learned potential, and not DFT (108 atoms): 2 s on one shared H100.", "rev-vdW-DF2 relaxation of a slab in our DFT code, 2 runs (108 atoms): 119 to 342 s each on 16 vCPUs (AMD EPYC, Intel Xeon).", "rev-vdW-DF2 single point on a slab in our DFT code, with a search for lower electronic states, 4 runs (108 to 145 atoms): 91 to 1,107 s each on 16 vCPUs (AMD EPYC, Intel Xeon).", "a search for a fragment's poses with the learned potential PET-MAD (145 atoms): 1,232 s on 16 vCPUs (AMD EPYC).", "a search for a step's saddles with the learned potential PET-MAD (145 atoms): 6,009 s on 16 vCPUs (AMD EPYC).", "rev-vdW-DF2 search for a saddle and its ends in our DFT code, with the learned potential PET-MAD choosing the steps (145 atoms): 31,880 s on 16 vCPUs (Intel Xeon).", "r²SCAN+rVV10 single point on a slab in our DFT code, with a search for lower electronic states, 2 runs (108 to 145 atoms): 336 to 2,796 s each on 16 vCPUs (AMD EPYC, Intel Xeon).", "optB88-vdW single point on a slab in our DFT code, with a search for lower electronic states, 2 runs (108 to 145 atoms): 104 to 1,915 s each on 16 vCPUs (Intel Xeon).", "RPBE single point on a slab in our DFT code, with a search for lower electronic states, 2 runs (108 to 145 atoms): 66 to 1,555 s each on 16 vCPUs (Intel Xeon).", "rev-vdW-DF2 relaxation of a held top in our DFT code, with the learned potential PET-MAD choosing the steps (145 atoms): 988 s on 16 vCPUs (Intel Xeon).", "rev-vdW-DF2 force constants of an adsorbate by finite differences in our DFT code, 7 runs (145 atoms): 3,302 to 8,018 s each on 16 vCPUs (Intel Xeon)."]}